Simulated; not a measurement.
{"material": "amorphous Si₆₇P₂₈K₅ oxide", "nominal_atomic_percent": {"K": 1.63, "O": 67.37, "P": 9.14, "Si": 21.86}, "how_its_cells_were_made": "The learned potential PET-MAD-S 1.6 cooled 6 melts of about 100 atoms (starting temperature 4100 to 4500 K) at 90 to 99 K/ps, with its pressure corrected to DFT's, to 45% of their starting temperature, and then to 300 K in a few ps. VASP, in r²SCAN+rVV10 without spin, then relaxed each glass's atoms and volume at 0 K. Springs kept the hot anions from pairing. So fast a quench leaves more disorder than a real glass has, and the composition may really crystallise or unmix.", "cell": "Number 2 of 6. One cell's values scatter about the glass's.", "atoms_in_the_cell": {"K": 2, "O": 70, "P": 10, "Si": 22}, "structure": {"method": "A learned potential's quench, last relaxed in r²SCAN+rVV10 by our DFT code.", "cubic_cell_side_angstrom": 11.465, "positions_angstrom": {"K": [[6.36, 5.38, 8.22], [4.47, 10.87, 7.5]], "O": [[8.52, 2.73, 5.19], [7.57, 8.6, 3.23], [8.8, 0.57, 9.19], [10.49, 4.68, 1.49], [5.79, 10.1, 4.54], [3.42, 9.71, 0.82], [10.35, 4.12, 6.61], [5.62, 2.99, 8.93], [6.01, 0.45, 9.32], [1.57, 8.78, 11.03], [6.76, 6.5, 1.79], [9.23, 6.62, 2.66], [1.6, 6.27, 7.07], [1.96, 1.42, 2.98], [8.3, 5.53, 6.29], [3.49, 4.07, 11.2], [1.73, 2.8, 9.65], [5.77, 7.38, 4.68], [3.42, 7.17, 0.2], [1.74, 5.34, 9.44], [1.59, 8.91, 6.81], [3.84, 5.64, 8.11], [5.91, 2.99, 5.51], [5.82, 4.16, 0.81], [10.68, 8.13, 9.57], [8.94, 4.71, 8.64], [8.29, 8.44, 0.76], [7.93, 11.08, 0.11], [2.04, 3.89, 7.43], [5.52, 11.12, 2.09], [5.0, 8.65, 2.56], [0.58, 11.25, 6.47], [11.4, 1.78, 1.73], [7.29, 2.13, 10.65], [7.79, 9.29, 9.8], [9.0, 2.01, 2.51], [3.44, 6.46, 3.53], [3.52, 7.64, 5.86], [0.67, 10.16, 8.97], [0.37, 2.04, 7.77], [10.84, 8.93, 2.26], [7.86, 10.24, 7.51], [7.2, 1.16, 6.83], [8.01, 4.33, 2.34], [2.84, 1.49, 7.75], [9.92, 11.24, 1.9], [1.97, 8.16, 2.05], [5.65, 4.57, 3.36], [3.54, 3.21, 4.33], [9.7, 0.62, 6.87], [0.89, 10.94, 1.84], [1.02, 4.31, 0.3], [4.1, 2.52, 1.92], [11.08, 2.1, 5.24], [2.06, 1.24, 0.41], [1.13, 5.68, 2.42], [5.91, 9.4, 0.15], [0.1, 6.69, 0.31], [5.98, 8.64, 8.08], [10.9, 10.1, 11.4], [9.66, 1.47, 0.05], [4.57, 5.24, 5.58], [10.53, 9.1, 7.17], [4.22, 0.74, 4.0], [8.39, 7.88, 8.01], [1.25, 7.33, 4.57], [10.16, 4.4, 3.99], [4.92, 1.87, 11.08], [10.4, 6.42, 7.48], [6.84, 0.98, 4.16]], "P": [[7.38, 9.01, 8.33], [5.91, 1.86, 9.83], [9.88, 1.34, 1.58], [1.83, 2.46, 8.14], [10.99, 10.15, 1.51], [2.42, 5.34, 8.02], [9.34, 5.17, 7.29], [2.64, 8.33, 0.62], [1.31, 1.0, 1.63], [0.29, 5.47, 1.07]], "Si": [[11.17, 1.15, 6.55], [9.42, 5.0, 2.7], [2.05, 4.15, 10.54], [5.64, 0.02, 3.69], [7.15, 1.97, 5.42], [8.33, 0.34, 7.66], [7.48, 9.55, 11.36], [6.06, 8.68, 3.79], [3.47, 1.99, 3.29], [4.58, 3.17, 0.52], [8.02, 7.52, 2.09], [6.54, 4.91, 2.06], [0.46, 9.9, 7.36], [0.22, 9.22, 10.23], [4.96, 9.75, 1.38], [10.03, 7.85, 8.09], [4.35, 6.67, 4.88], [1.93, 6.92, 3.13], [1.93, 7.54, 6.05], [9.99, 3.36, 5.21], [4.95, 3.97, 4.69], [8.33, 0.91, 10.68]]}}, "density": {"method": "The volume that VASP's r²SCAN+rVV10 gave after the learned potential's quench.", "known_error": "It was 4% from the measured density (root mean square) in 45 oxide glasses and dense films.", "g_per_cm3": 2.34}, "thermal_conductivity": {"method": "Calculated by the harmonic theory of Allen and Feldman, in r²SCAN+rVV10 without spin, by our plane-wave PAW DFT code. That relaxed the cell's atoms again at its volume, to 0.003 eV/Å, and found its force constants by perturbation theory, at 500 eV and Γ. They were interpolated to 4×4×4 wavevectors, with the long-ranged forces of the Born charges. A mode's diffusivity sums its couplings to the others by the heat flux, and we gave that sum's delta function a Gaussian's standard deviation of 1.5 meV, which is four spacings of the lower half of the modes. The modes have Bose–Einstein statistics, and the structure is frozen at every temperature. Anharmonicity, the long free paths of sound waves, any electrons' heat and a film's interfaces are left out.", "known_error": "It usually reads low, and it failed its check on films. For about 55 bulk oxide glasses at room temperature, it gave a median 0.8 of the measured value, and 0.65 to 1.1 for eight in ten. About a quarter of those were measured as diffusivities, which we multiplied by our own heat capacities. For 19 oxide and nitride films the median was 0.8 too, but that range was 0.5 to 1.6, and it predicted the changes between one laboratory's films no better than assuming none. In–Zn and In–Ga–Zn oxides read 0.45 to 0.75, and no oxide of Hf or Zr could be checked. Other temperatures are nearly unchecked, and the cold values can be much lower still, as Si₃N₄'s was at 100 K.", "cautions": ["Some of these results are doubtful; see the notes after them."], "at_300_k_w_per_m_k": 0.709, "along_x_y_and_z_at_300_k_w_per_m_k": [0.728, 0.745, 0.655], "by_temperature_w_per_m_k": {"100 K": 0.368, "150 K": 0.495, "200 K": 0.587, "250 K": 0.656, "300 K": 0.709, "400 K": 0.786, "500 K": 0.835, "600 K": 0.868}, "notes_on_the_results": {"cautions": ["In this cell, some interpolated modes away from Γ are imaginary, and are left out."]}}, "dielectric_response": {"method": "Perturbation theory in r²SCAN+rVV10 by our DFT code, on a shifted 2×2×2 mesh, with the ions' part from the harmonic modes at Γ. One soft mode can dominate that part in a cell.", "known_error": "These weren't themselves checked against measurements. In 356 oxide cells both constants were a median 2% above those of a method in VASP, whose static constant erred by about 25% against measured oxides. That one was 1.6 to 1.8 times too high for five of nine films with much La or Zr, and only 0.4 to 0.6 of the four highest measured constants, those of Nb₂O₅, SrTa₂O₆, LaLuO₃ and a bismuth borate.", "electronic_dielectric_constant": 2.21, "static_dielectric_constant": 4.54, "mean_born_charges_e": {"K": 1.22, "O": -1.53, "P": 3.31, "Si": 3.26}}, "run_times": ["r²SCAN+rVV10 relaxation, perturbation theory with a field and Allen–Feldman sums in our DFT code (104 atoms): 464 s on 16 vCPUs (AMD EPYC)."]}